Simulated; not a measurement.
{"formula": "GaTi4N3", "space_group": "P6_3/mmc", "property": "Raman spectrum", "method": {"name": "harmonic modes at Γ, from force constants by perturbation theory in r²SCAN", "program": "The DFT code, with our own scripts for the modes and their symmetries", "known_error": "In our tests on 8 metals, half of 23 measured Raman lines were met within 2.1%, but three were 13 to 15% off."}, "notes": ["Only a few kinds of bond are examined in naming a mode's motion, so it may also stretch others.", "The lines' areas aren't calculated.", "The k-points can move a metal's low modes far: in our tests a denser mesh raised one by half in one metal, and made a large imaginary one real in another."], "caution": "Some of these results are doubtful; see the notes after them.", "values": {"lines_allowed_by_symmetry": 10, "strongest_line_cm-1": null, "strongest_line_percent_of_area": null, "strongest_line_efficiency_1e-9_per_cm_per_sr": null, "total_efficiency_1e-9_per_cm_per_sr": null, "lines": [{"frequency_cm-1": 77, "symmetry": "E2g", "kinetic_energy_and_motion": "Ga 73%, Ti 24%"}, {"frequency_cm-1": 141, "symmetry": "E1g", "kinetic_energy_and_motion": "Ti 88%"}, {"frequency_cm-1": 143, "symmetry": "E2g", "kinetic_energy_and_motion": "Ti 65%, Ga 27%"}, {"frequency_cm-1": 227, "symmetry": "E2g", "kinetic_energy_and_motion": "Ti 99%"}, {"frequency_cm-1": 229, "symmetry": "A1g", "kinetic_energy_and_motion": "Ti 88%"}, {"frequency_cm-1": 229, "symmetry": "E1g", "kinetic_energy_and_motion": "Ti 100%"}, {"frequency_cm-1": 402, "symmetry": "A1g", "kinetic_energy_and_motion": "Ti 100%"}, {"frequency_cm-1": 571, "symmetry": "A1g", "kinetic_energy_and_motion": "N 88%; stretches Ti–N"}, {"frequency_cm-1": 590, "symmetry": "E1g", "kinetic_energy_and_motion": "N 88%; stretches Ti–N"}, {"frequency_cm-1": 592, "symmetry": "E2g", "kinetic_energy_and_motion": "N 88%; stretches Ti–N"}], "optical_modes_by_where_symmetry_allows_them": {"Raman": "3A1g + 3E1g + 4E2g", "infrared": "4A2u + 4E1u", "neither Raman nor infrared": "4B1g + 4B2u + 4E2u"}}, "structure": {"cell": {"a": 2.988, "c": 23.089}, "sites": [["Ga", "2c", "1/3", "2/3", 0.25], ["Ti", "4e", 0, 0, 0.156], ["Ti", "4f", "1/3", "2/3", 0.0545], ["N", "2a", 0, 0, 0], ["N", "4f", "1/3", "2/3", 0.6066]], "relaxed_in": "r²SCAN", "starting_structure": "a calculated one, made by putting other elements into a structure from the Materials Project or the Crystallography Open Database and relaxing it with the learned potential PET-OMat"}, "ground_state": {"method": "r²SCAN", "program": "dft", "energy_above_hull_meV_per_atom": 0, "magnetic_order": "none"}, "notes_on_the_results": {"notes": ["In r²SCAN the crystal has no gap, so any laser would be in resonance.", "A separate calculation of its harmonic spectrum, by frozen waves, found no imaginary mode at its own wavevectors.", "The remaining notes are on the crystal's structure and ground state.", "The ground state's bands, in r²SCAN, touch or overlap only slightly, and that functional can close a real gap."]}, "run_times": {"this_property": ["r²SCAN DFPT Γ-point phonons with their ground state (16 atoms, 867 k-points): 15 min on 16 vCPUs (AMD EPYC)."]}}